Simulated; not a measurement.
{"formula": "Ce2Ir3Be", "space_group": "R-3m", "property": "relaxed structure and formation energy", "method": {"name": "r²SCAN", "program": "dft", "known_error": "On alloys and other crystals with few anions or none in our tests, it missed measured formation enthalpies by 0.05 eV per atom and volumes by 1.5% on average. Its competing phases and elements may have used any of our builds. Put on one zero, their energies agreed within 0.13 meV per atom in nine of ten, but about one magnetic run in fifty ended in another state."}, "notes": ["A learned potential took the relaxation's first steps, and DFT finished it. No distortion of lower symmetry was looked for, except any that an order of spins or orbitals brings, so the crystal may be unstable against one.", "The values with spin–orbit coupling rest on a further run, with no atom moved and the spins started along c. All the others leave it out.", "The hull is built from a list of measured and predicted phases of these elements, in the same method. Most of those were relaxed by a learned potential and then loosely by DFT, which in a few left the potential's cell as it was.", "In our tests the cohesive energies of 22 transition metals missed by 0.4 eV per atom on average, and a compound carries its elements' errors in proportion.", "The states at the Fermi level are averaged over about 0.1 eV.", "The formation energy is relative to fcc Ce, fcc Ir and hcp Be.", "Our list of phases has no other structure of this formula, so none was compared.", "r²SCAN leaves the 4f electron of trivalent Ce at the Fermi level, which can make an insulator a metal. A partly filled 4f shell has several states in r²SCAN, and a calculation can end in one that is up to 0.1 eV per atom above the lowest.", "The moment on Ce is the spin alone, without the orbital moment, which opposes the spin and is usually larger."], "caution": "Some of these results are doubtful; see the notes after them.", "values": {"formation_energy_eV_per_atom": -0.795, "energy_above_hull_meV_per_atom": 5, "cohesive_energy_eV_per_atom": 6.31, "band_gap_eV": 0.0, "states_at_fermi_level_per_eV_per_atom": 0.84, "unenhanced_sommerfeld_coefficient_mJ_per_K2_per_mol_of_atoms": 1.98, "density_g_per_cm3": 14.07, "volume_Å3_per_atom": 17.04, "magnetic_order": "ferromagnetic", "kind_of_order_is_decided_in_this_method": true, "net_moment_μB_per_formula_unit": 0.82, "formation_energy_with_spin_orbit_eV_per_atom": -0.789, "band_gap_with_spin_orbit_eV": 0.0, "states_at_fermi_level_with_spin_orbit_per_eV_per_atom": 0.96, "dimensions_of_bonding": 3, "is_polar": false, "nearest_neighbours_Å": {"Ir–Be": 2.49, "Ce–Ir": 2.86}, "neighbours": {"Ce": "9 Ir (3 at 2.86 and 6 at 3.14 Å), 4 Ce (1 at 2.88 and 3 at 3.34 Å) and 3 Be at 3.25 Å", "Ir": "2 Be at 2.49 Å (180° apart), 4 Ir at 2.78 Å and 6 Ce (2 at 2.86 and 4 at 3.14 Å) [distorted icosahedron]", "Be": "6 Ir at 2.49 Å and 6 Ce at 3.25 Å [icosahedron]"}, "lowest_mixture_of_other_formulas": [{"formula": "CeIr2Be", "space_group": "R-3m", "share_of_atoms": 0.667, "formation_energy_eV_per_atom": -0.768, "structure_is_by_analogy": true}, {"formula": "CeIr", "space_group": "Cmcm", "share_of_atoms": 0.333, "formation_energy_eV_per_atom": -0.864, "structure_is_by_analogy": true}], "energy_above_that_mixture_meV_per_atom": 5}, "structure": {"cell": {"a": 5.568, "c": 11.42}, "sites": [["Ce", "6c", 0, 0, 0.3737], ["Ir", "9d", 0.5, 0, 0.5], ["Be", "3a", 0, 0, 0]], "relaxed_in": "r²SCAN", "before_relaxation": {"source": "a calculated one from the Alexandria database", "space_group": "R-3m", "cell": {"a": 5.575, "c": 11.525}, "sites": [["Ce", "6c", 0, 0, 0.3747], ["Ir", "9d", 0.5, 0, 0.5], ["Be", "3a", 0, 0, 0]]}}, "notes_on_the_results": {"notes": ["The relaxed crystal is itself among the listed phases, one from Alexandria.", "DFT often gives a metal weak moments that the real one lacks, so this one's may not be real."]}, "run_times": {"relaxation_and_ground_state": ["The learned potential PET-MAD, first guess at the structure, which DFT may not use (6 atoms): 17 s on 4 vCPUs (Intel Xeon).", "r²SCAN single point, 7 runs: from 9 s (6 atoms, 80 k-points, spin-polarised) to 33 s (12 atoms, 200 k-points, spin-polarised, light settings) on 4 vCPUs (Intel Xeon), summing to 1.9 min.", "r²SCAN single point, 2 runs (12 atoms, spin-polarised): 23 s (216 k-points, light settings) and 54 s (500 k-points) on 16 vCPUs (Intel Xeon).", "r²SCAN relaxation (6 atoms, 500 k-points, spin-polarised, 5 steps): 24 s on 16 vCPUs (Intel Xeon).", "r²SCAN single point, 2 runs (spin-polarised, light settings): 69 s (12 atoms, 200 k-points) and 1.9 min (6 atoms, 7×7×7 k-mesh) on 4 vCPUs (Intel Xeon).", "r²SCAN single point, 4 runs (spin-polarised, light settings): from 64 s (12 atoms, 200 k-points) to 2.9 min (24 atoms, 108 k-points) on 16 vCPUs (Intel Xeon), summing to 6.4 min.", "r²SCAN single point with band energies (6 atoms, 10×10×10 k-mesh, bands at 247 k-points, spin-polarised): 12 s on 16 vCPUs (Intel Xeon).", "r²SCAN single point with density of states (6 atoms, 6×6×6 k-mesh, 12×12×12 k-mesh for the density of states, spin-polarised): 14 s on 16 vCPUs (Intel Xeon).", "r²SCAN+SOC single point with density of states (6 atoms, 6×6×6 k-mesh, 12×12×12 k-mesh for the density of states): 35 s on 16 vCPUs (Intel Xeon).", "Together these used 2.8 vCPU-hours."]}}